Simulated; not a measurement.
{"formula": "Y7Au3", "space_group": "P6_3mc", "property": "magnetic ground state among collinear orders", "method": {"name": "r²SCAN", "program": "dft", "known_error": "On metals with no moment on V to Ni or in an f shell in our tests, it told rightly whether a magnet has a net moment or is an antiferromagnet in 4 of 7, gave moments to 7 of 18 that have no magnetic order, and made weak magnets' moments several times too large. Its competing phases and elements may have used any of our builds. Put on one zero, their energies agreed within 0.13 meV per atom in nine of ten, but about one magnetic run in fifty ended in another state."}, "notes": ["The moments are spins alone, and a site's is that within a sphere whose radius is about 0.4 of its atom's shortest bond.", "A label such as Y1 counts that element's sites, in the structure's order.", "The values with spin–orbit coupling rest on a further run, with no atom moved and the spins started along c. All the others leave it out.", "r²SCAN can give a metal moments that are too large, or that the real one lacks, and can choose the wrong order."], "caution": "Some of these results are doubtful; see the notes after them.", "structure": {"cell": {"a": 10.074, "c": 6.424}, "sites": [["Y", "2b", "1/3", "2/3", 0], ["Y", "6c", 0.1283, 0.8717, 0.1779], ["Y", "6c", 0.4617, 0.5383, 0.4877], ["Au", "6c", 0.1904, 0.8096, 0.7526]], "relaxed_in": "r²SCAN", "starting_structure": "a calculated one from the Alexandria database"}, "values": {"magnetic_order": "ferromagnetic", "kind_of_order_is_decided_in_this_method": true, "net_moment_μB_per_formula_unit": 2.11, "magnetisation_T": 0.087, "site_moments_μB": {"Y1": 0.25, "Y2": 0.06, "Y3": 0.1}, "spin_polarisation_at_fermi_level_percent": -1, "with_spin_orbit": {"sizes_of_spin_moments_μB": {"Y": {"from": 0.07, "to": 0.24}}, "net_spin_moment_μB_per_formula_unit": 2.29}, "without_it_on_the_same_k_points": {"sizes_of_spin_moments_μB": {"Y": {"from": 0.07, "to": 0.25}}, "net_spin_moment_μB_per_formula_unit": 2.21}, "list_of_orders": [{"order": "parallel spins", "energy_meV_per_magnetic_atom": 0}, {"order": "spins opposed in none of the Y1–Y1 pairs at 6.42 Å and 1/3 at 6.64 Å", "energy_meV_per_magnetic_atom": 30}, {"order": "spins opposed in none of the Y1–Y1 pairs at 6.42 Å and 2/3 at 6.64 Å", "energy_meV_per_magnetic_atom": 58}, {"order": "spins opposed in all of the Y1–Y1 pairs at 6.42 Å and half at 6.64 Å (0.2 μB on only half of the Y)", "energy_meV_per_magnetic_atom": 72}]}, "ground_state": {"method": "r²SCAN", "program": "dft", "energy_above_hull_meV_per_atom": 41}, "notes_on_the_results": {"notes": ["By their coarse meshes of k-points, the list's energies can be several meV off.", "The polarisation is averaged over about 0.1 eV, and is negative since it favours the minority spin.", "This is the lowest state found from six collinear starts. The list's distances and energies, per magnetic atom, are from rougher runs with fewer k-points, on the structure relaxed from parallel spins. With the two compared states relaxed and with the full k-points, the best other state lies 28 meV per magnetic atom higher. Most of the moment lies outside the spheres of the atoms that count as magnetic, so these energies aren't couplings between those atoms' spins. The list leaves out further states, from +91 up. The atoms that count as magnetic here are 1/7 of the Y."]}}